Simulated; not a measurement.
{"formula": "Ag3SeO3F3", "space_group": "R3", "property": "band gap", "method": {"name": "HSE06, without phonons or spin–orbit coupling, but for the values that name the coupling", "program": "dft", "known_error": "In our tests on 80 compounds of Cu or Ag, HSE06 missed the measured gap by 0.35 eV on average, and was usually too narrow."}, "notes": ["HSE06's band edges were sought on its k-mesh, at points where the ground state's bands lie at or near their edges, and where its own levels pointed to a narrower gap. So a place that symmetry doesn't fix is usually taken from those bands, and is only rough.", "The change that spin–orbit coupling makes to the gap is from HSE06 made self-consistent with it.", "Coordinates of k are in the reciprocal axes of the conventional cell.", "The remaining notes are on the crystal's structure and ground state.", "r²SCAN puts Cu's and Ag's filled d levels too high, so such a compound's gap is typically 0.8 to 1.5 eV too narrow, and can close."], "structure": {"cell": {"a": 5.77, "c": 13.779}, "sites": [["Ag", "3a", 0, 0, 0], ["Ag", "3a", 0, 0, 0.2228], ["Ag", "3a", 0, 0, 0.4752], ["Se", "3a", 0, 0, 0.746], ["O", "9b", 0.0413, 0.2844, 0.7965], ["F", "9b", 0.1019, 0.7067, 0.3092]], "relaxed_in": "r²SCAN", "starting_structure": "a calculated one from the Open Quantum Materials Database"}, "values": {"band_gap_eV": 1.02, "gap_type": "indirect", "valence_top_at": "near k = (0.32, 0.34, 0.43)", "conduction_bottom_at": "Γ", "least_direct_gap_eV": 1.11, "least_direct_gap_at": "Γ", "band_gap_with_spin_orbit_eV": 0.95, "least_direct_gap_with_spin_orbit_eV": 1.01}, "ground_state": {"method": "r²SCAN", "program": "dft", "energy_above_hull_meV_per_atom": 86, "band_gap_eV": 0.0, "magnetic_order": "none"}, "notes_on_the_results": {"notes": ["The structure was relaxed as a metal's, since r²SCAN leaves it no gap."]}, "run_times": {"this_property": ["HSE06 single point with band energies (10 atoms, 5×5×5 k-mesh, bands at 6 k-points): 35 s on 16 vCPUs (AMD EPYC).", "r²SCAN+SOC single point with band energies (10 atoms, 6×6×6 k-mesh, with a search for the band edges over many further k-points): 14 s on 16 vCPUs (AMD EPYC).", "HSE06+SOC single point with band energies (10 atoms, 5×5×5 k-mesh, bands at 3 k-points): 6.4 min on 16 vCPUs (AMD EPYC).", "Together these used 1.9 vCPU-hours."]}}